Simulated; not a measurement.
{"material": "amorphous Al₇₄Y₁₅Ti₁₁ oxide", "nominal_atomic_percent": {"Al": 28.96, "O": 60.86, "Ti": 4.31, "Y": 5.87}, "how_its_cells_were_made": "The learned potential PET-MAD-S 1.6 cooled 6 melts of about 98 atoms (starting temperature 2900 to 3400 K) at 63 to 75 K/ps, with its pressure corrected to DFT's, to 45% of their starting temperature, and then to 300 K in a few ps. VASP, in r²SCAN+rVV10 without spin, then relaxed each glass's atoms and volume at 0 K. Springs kept the hot anions from pairing. So fast a quench leaves more disorder than a real glass has, and the composition may really crystallise or unmix.", "cells": 6, "density": {"method": "The volume that VASP's r²SCAN+rVV10 gave after the learned potential's quench.", "known_error": "It was 4% from the measured density (root mean square) in 45 oxide glasses and dense films.", "g_per_cm3": 3.68}, "thermal_conductivity": {"method": "Calculated by the harmonic theory of Allen and Feldman, in r²SCAN+rVV10 without spin, by our plane-wave PAW DFT code. That relaxed each cell's atoms again at its volume, to 0.003 eV/Å, and found its force constants by perturbation theory, at 500 eV and Γ. They were interpolated to 4×4×4 wavevectors, with the long-ranged forces of the Born charges. A mode's diffusivity sums its couplings to the others by the heat flux, and we gave that sum's delta function a Gaussian's standard deviation of 1.4 to 1.5 meV, which is four spacings of the lower half of the modes. The modes have Bose–Einstein statistics, and the structure is frozen at every temperature. Anharmonicity, the long free paths of sound waves, any electrons' heat and a film's interfaces are left out.", "known_error": "It usually reads low, and it failed its check on films. For about 55 bulk oxide glasses at room temperature, it gave a median 0.8 of the measured value, and 0.65 to 1.1 for eight in ten. About a quarter of those were measured as diffusivities, which we multiplied by our own heat capacities. For 19 oxide and nitride films the median was 0.8 too, but that range was 0.5 to 1.6, and it predicted the changes between one laboratory's films no better than assuming none. In–Zn and In–Ga–Zn oxides read 0.45 to 0.75, and no oxide of Hf or Zr could be checked. Other temperatures are nearly unchecked, and the cold values can be much lower still, as Si₃N₄'s was at 100 K.", "numerical_tests": "In tests on three to fourteen oxide cells each, other k-points, a higher cutoff or HSE06 moved the value at 300 K by under 2%. Twice the atoms moved Al₂O₃'s by 2%, and SiO₂'s by −1 ± 8%. VASP's force constants, with our own sum, agreed within 3% in two cells.", "cautions": ["Some of these results are doubtful; see the notes after them."], "at_300_k_w_per_m_k": 1.28, "its_standard_error_over_the_cells": 0.03, "by_cell_at_300_k_w_per_m_k": {"1": 1.24, "2": 1.24, "3": 1.41, "4": 1.18, "5": 1.31, "6": 1.28}, "thermal_diffusivity_at_300_k_mm2_per_s": 0.513, "by_temperature_w_per_m_k": {"100 K": 0.507, "150 K": 0.786, "200 K": 1.0, "250 K": 1.16, "300 K": 1.28, "400 K": 1.43, "500 K": 1.51, "600 K": 1.57}, "notes_on_the_results": {"cautions": ["In cell 4, some interpolated modes away from Γ are imaginary, and are left out.", "In cell 4, halving or doubling the Gaussian changes the value at 100 K by 13%."]}}, "minimum_thermal_conductivity": {"method": "Cahill and Pohl's formula, for comparison, with the speeds of sound from Voigt's averages of VASP's r²SCAN+rVV10 elastic constants. For those a learned potential proposed how the ions follow a strain.", "known_error": "For about 75 oxides and nitrides, the value at 300 K was a median 1.0 times the measured one, and 0.7 to 1.6 for eight in ten. Such cells' Young's moduli average about a fifth under the measured ones, so the speeds are probably a tenth low.", "longitudinal_and_transverse_speeds_km_per_s": [7.12, 3.85], "at_300_k_w_per_m_k": 1.3, "at_high_temperature_w_per_m_k": 1.6}, "thermodynamics": {"method": "Our harmonic sums over the same r²SCAN+rVV10 modes of our DFT code, at constant volume.", "known_error": "They weren't checked against measurements. They leave out anharmonicity, expansion, the glass transition and the configurational entropy.", "heat_capacity_j_per_g_k": {"100 K": 0.211, "150 K": 0.361, "200 K": 0.491, "250 K": 0.595, "300 K": 0.676, "400 K": 0.786, "500 K": 0.851, "600 K": 0.892}, "vibrational_entropy_at_300_k_j_per_k_and_mole_of_atoms": 14.6, "zero_point_energy_mev_per_atom": 84.7}, "vibrations": {"method": "Our sums over the same harmonic r²SCAN+rVV10 modes and Allen–Feldman diffusivities of our DFT code, with the cells pooled. A participation ratio is 1 where all atoms share a mode's energy equally.", "known_error": "They weren't checked against measurements. In four cells of various glasses, VASP's wavenumbers agreed within about 5 cm⁻¹ (root mean square). So small a cell describes the lowest band poorly, and overstates a localised mode's participation ratio.", "columns": ["per cent of the modes", "their mean diffusivity in mm²/s", "per cent of the conductivity at 300 K", "their mean participation ratio at Γ", "per cent of the infrared intensity at Γ, by the Born charges of every cell"], "by_wavenumber_per_cm": {"0 to 100": [3.5, 1.028, 10.3, 0.23, 0.7], "100 to 200": [12.3, 0.638, 21.6, 0.35, 3.5], "200 to 300": [15.2, 0.562, 21.8, 0.48, 6.7], "300 to 400": [15.1, 0.512, 17.8, 0.49, 12.8], "400 to 500": [13.4, 0.451, 12.1, 0.45, 16.7], "500 to 600": [11.4, 0.391, 7.5, 0.42, 15.3], "600 to 700": [10.4, 0.305, 4.4, 0.36, 18.7], "700 to 800": [8.9, 0.271, 2.6, 0.27, 14.2], "800 to 900": [7.3, 0.264, 1.6, 0.21, 8.9], "900 to 1000": [2.6, 0.217, 0.4, 0.1, 2.4], "1000 to 1100": [0.1, 0.019, 0.0, 0.05, 0.0]}}, "dielectric_response": {"method": "Perturbation theory in r²SCAN+rVV10 by our DFT code, on a shifted 2×2×2 mesh, with the ions' part from the harmonic modes at Γ. One soft mode can dominate that part in a cell, so these are medians over every cell.", "known_error": "These weren't themselves checked against measurements. In 356 oxide cells both constants were a median 2% above those of a method in VASP, whose static constant erred by about 25% against measured oxides. That one was 1.6 to 1.8 times too high for five of nine films with much La or Zr, and only 0.4 to 0.6 of the four highest measured constants, those of Nb₂O₅, SrTa₂O₆, LaLuO₃ and a bismuth borate.", "electronic_dielectric_constant": 3.31, "static_dielectric_constant": 12.6, "mean_born_charges_e": {"Al": 2.85, "O": -2.02, "Ti": 4.32, "Y": 3.69}}, "run_times": ["r²SCAN+rVV10 relaxation, perturbation theory with a field and Allen–Feldman sums in our DFT code, 6 runs (97 to 102 atoms): 351 to 442 s each on 16 vCPUs (AMD EPYC)."]}